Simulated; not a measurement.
{"formula": "Na2CO3", "space_group": "C2/m", "property": "Seebeck coefficient against doping and temperature", "of": {"carriers": "electrons"}, "method": {"name": "Boltzmann equation at a constant relaxation time, on HSE06's bands with spin–orbit coupling, as our own script fitted them to its levels and r²SCAN's", "program": "The DFT code and BoltzTraP2 26.3.1", "known_error": "In our only tests with gaps over 1 eV in r²SCAN, on three oxides and TiCoSb, whose gaps reach 2.2 eV, it fell short of all 14 measured coefficients, typically by a third."}, "notes": ["BoltzTraP2 interpolated the bands from 155 k-points that symmetry leaves distinct, and misses further points near the edges by about 1 meV.", "Each mass is that of one parabolic band with as many electrons and the same conductivity or Seebeck coefficient.", "The values without an axis are for grains of all orientations side by side. In so low a symmetry the axes are the conductivity's principal ones, which are found anew at each doping and temperature.", "While one sign of carrier conducts, the coefficient depends on how the relaxation time changes with energy, and not on its length. The second set of values has scattering in proportion to the density of states, which in doped crystals missed measurements by more, nearly always falling short, and sometimes had the wrong sign.", "The highest power factor is sought among the dopings of 10¹⁷ to 10²¹ per cm³ that give the coefficient the carriers' own sign, and leave the Fermi level within 0.5 eV of the gap.", "Doping only moves the Fermi level in the static crystal's bands, which is crude at 10²¹ per cm³. Phonon drag and polarons are left out, and whether the crystal can be so doped or so heated isn't calculated.", "The remaining notes are on the crystal's structure and ground state.", "The gap in r²SCAN is typically 20 to 30% too narrow, by our tests."], "caution": "Some of these results are doubtful; see the notes after them.", "structure": {"cell": {"a": 8.813, "b": 5.276, "c": 5.949, "beta": 103.11}, "sites": [["Na", "2a", 0, 0, 0], ["Na", "2c", 0, 0, 0.5], ["Na", "4i", 0.3312, 0, 0.2603], ["C", "4i", 0.3361, 0, 0.7504], ["O", "4i", 0.2125, 0, 0.8312], ["O", "8j", 0.1017, 0.2892, 0.2914]], "relaxed_in": "r²SCAN", "starting_structure": "a calculated one from the Materials Project"}, "values": {"net_doping_per_cm3": [1e+18, 1e+19, 1e+20, 1e+21], "seebeck_coefficient_microvolt_per_K": {"300 K": [-431, -238, -83, null], "600 K": [-521, -325, -144, null], "900 K": [-574, -376, -188, null]}, "seebeck_coefficient_with_scattering_by_density_of_states_microvolt_per_K": {"300 K": [-381, -194, -57, null], "600 K": [-473, -278, -107, null], "900 K": [-525, -328, -145, null]}, "seebeck_coefficient_by_axis_microvolt_per_K": {"best conducting": {"300 K": [-431, -238, -82, null], "600 K": [-520, -324, -144, null], "900 K": [-573, -376, -188, null]}, "second": {"300 K": [-431, -238, -83, null], "600 K": [-521, -325, -144, null], "900 K": [-574, -376, -188, null]}, "third": {"300 K": [-431, -238, -83, null], "600 K": [-521, -325, -144, null], "900 K": [-574, -376, -188, null]}}, "conductivity_over_relaxation_time_1e18_per_ohm_m_s": {"300 K": [0.045, 0.45, 4.4, null], "600 K": [0.044, 0.44, 4.4, null], "900 K": [0.043, 0.43, 4.3, null]}, "conductivity_over_relaxation_time_by_axis_1e18_per_ohm_m_s": {"best conducting": {"300 K": [0.048, 0.48, 4.7, null], "600 K": [0.047, 0.47, 4.6, null], "900 K": [0.046, 0.46, 4.5, null]}, "second": {"300 K": [0.044, 0.44, 4.4, null], "600 K": [0.044, 0.44, 4.3, null], "900 K": [0.043, 0.43, 4.2, null]}, "third": {"300 K": [0.043, 0.43, 4.3, null], "600 K": [0.043, 0.43, 4.2, null], "900 K": [0.042, 0.42, 4.1, null]}}, "fermi_level_above_the_conduction_band_bottom_eV": {"300 K": [-0.06, 0.0, 0.12, null], "600 K": [-0.18, -0.06, 0.1, null], "900 K": [-0.32, -0.14, 0.07, null]}, "conductivity_mass_in_electron_masses": {"300 K": [0.62, 0.62, 0.64, null], "600 K": [0.63, 0.64, 0.65, null], "900 K": [0.65, 0.65, 0.66, null]}, "seebeck_mass_in_electron_masses": {"300 K": [0.61, 0.62, 0.62, null], "600 K": [0.62, 0.62, 0.62, null], "900 K": [0.62, 0.62, 0.62, null]}, "highest_power_factor_over_relaxation_time_1e10_W_per_m_K2_s": {"300 K": 3.3, "600 K": 9.1, "900 K": 16}, "doping_at_that_power_factor_per_cm3": {"300 K": 4e+19, "600 K": 1e+20, "900 K": 2e+20}, "seebeck_coefficient_at_that_power_factor_microvolt_per_K": {"300 K": -129, "600 K": -136, "900 K": -136}, "gap_of_these_bands_eV": 6.01}, "ground_state": {"method": "r²SCAN", "program": "dft", "energy_above_hull_meV_per_atom": 0, "magnetic_order": "none"}, "notes_on_the_results": {"notes": ["The bands are r²SCAN's, corrected by a fit to HSE06's own levels at 55 k-points. Near the edges the fit misses a point that is left out of it by about 1 meV, on average.", "The bands have a gap of 6.01 eV, against a gap of 4.84 eV in r²SCAN with spin–orbit coupling.", "Within 0.3 eV of their bottom, the conduction bands have minima at Γ (one valley).", "A null Seebeck coefficient at one doping is where the Fermi level would lie over 0.5 eV beyond the gap, which wasn't calculated."]}, "run_times": {"this_property": ["r²SCAN+SOC single point with band energies, 5 runs (12 atoms, 72 k-points): from 6 s (bands at 5 k-points) to 13 s (bands at 93 k-points) on 16 vCPUs, summing to 42 s.", "Gaussian-process model of a hybrid's correction to the bands, 3 runs: 1 s each on 4 vCPUs (AMD EPYC), summing to 3 s.", "HSE06+SOC single point with band energies, 2 runs (12 atoms, 36 k-points, light settings): 56 s (bands at 23 k-points) and 70 s (bands at 19 k-points) on 16 vCPUs (Intel Xeon).", "BoltzTraP2, band interpolation and Boltzmann transport (12 atoms, 5 bands, 155 irreducible k-points): 5 s on 4 vCPUs (AMD EPYC).", "BoltzTraP2, band interpolation and search for valleys (12 atoms, 5 bands, 155 irreducible k-points): 3 s on 4 vCPUs (AMD EPYC).", "Together these used 46 vCPU-minutes."]}}